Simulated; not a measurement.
{"formula": "CaLa2PtO6", "space_group": "P2_1/c", "property": "relaxed structure and formation energy", "method": {"name": "r²SCAN", "program": "our DFT code", "known_error": "On oxides and halides in our tests, it missed measured formation enthalpies by 0.07 eV per atom and volumes by 1% on average. Its competing phases and elements may have used one too. Put on one zero, their energies agreed within 0.13 meV per atom in nine of ten, but about one magnetic run in fifty ended in another state."}, "notes": ["A learned potential took the relaxation's first steps, and DFT finished it. No distortion of lower symmetry was looked for, except any that an order of spins or orbitals brings, so the crystal may be unstable against one.", "The values with spin–orbit coupling rest on a further run, with no atom moved. All the others leave it out. In our tests on six compounds, our DFT code and VASP differed by 0.01 eV per atom on average in the coupling's effect on the formation energy.", "The hull is built from a list of measured and predicted phases of these elements, in the same method. Most of those were relaxed by a learned potential and then loosely by DFT, which in a few left the potential's cell as it was.", "In our tests the cohesive energies of 22 transition metals missed by 0.4 eV per atom on average, and a compound carries its elements' errors in proportion.", "A label such as O1 counts that element's sites, in the structure's order.", "The formation energy is relative to fcc Ca, double hcp La, fcc Pt and O₂ molecules.", "Our list of phases has no other structure of this formula, so none was compared.", "In our tests on compounds of Rh, Ir, Pd, Pt or Au with oxygen or a halogen, the gap in r²SCAN was typically 30 to 50% narrower than HSE06's, which may itself be too wide."], "values": {"formation_energy_eV_per_atom": -2.777, "energy_above_hull_meV_per_atom": 0, "cohesive_energy_eV_per_atom": 6.04, "band_gap_eV": 2.75, "gap_is_direct": false, "least_direct_gap_eV": 2.76, "density_g_per_cm3": 7.33, "volume_Å3_per_atom": 13.79, "magnetic_order": "none", "formation_energy_with_spin_orbit_eV_per_atom": -2.787, "band_gap_with_spin_orbit_eV": 2.65, "least_direct_gap_with_spin_orbit_eV": 2.65, "dimensions_of_bonding": 3, "is_polar": false, "nearest_neighbours_Å": {"Pt–O": 2.03, "Ca–O": 2.26, "La–O": 2.4}, "neighbours": {"Ca": "6 O (2 at 2.26, 2 at 2.27 and 2 at 2.28 Å) [CaO₆ octahedron, angles 87 to 93°]", "La": "8 O at 2.40 to 2.92 Å [1 more O at 3.42 Å]", "Pt": "6 O (4 at 2.03 and 2 at 2.04 Å) [PtO₆ octahedron]", "O1": "1 Pt at 2.03 Å, 1 Ca at 2.27 Å and 2 La at 2.40 and 2.49 Å", "O2": "1 Pt at 2.03 Å, 1 Ca at 2.26 Å and 3 La (1 at 2.42, 1 at 2.71 and 1 at 2.90 Å)", "O3": "1 Pt at 2.04 Å, 1 Ca at 2.28 Å and 3 La (1 at 2.44, 1 at 2.67 and 1 at 2.92 Å)"}, "shortest_distances_of_other_pairs_Å": {"Ca–La": 3.33, "La–Pt": 3.33, "La–La": 3.98}, "lowest_mixture_of_other_formulas": [{"formula": "La5Pt2O12", "space_group": "C2/m", "share_of_atoms": 0.543, "formation_energy_eV_per_atom": -2.721, "structure_is_from": "Alexandria"}, {"formula": "La4PtO7", "space_group": "P-1", "share_of_atoms": 0.171, "formation_energy_eV_per_atom": -3.201, "structure_is_by_analogy": true}, {"formula": "Ca6PtO8", "space_group": "Fm-3m", "share_of_atoms": 0.161, "formation_energy_eV_per_atom": -2.756, "structure_is_by_analogy": true}, {"formula": "Ca2PtO4", "space_group": "Pbam", "share_of_atoms": 0.125, "formation_energy_eV_per_atom": -2.213, "structure_is_from": "OQMD"}], "energy_above_that_mixture_meV_per_atom": -32}, "structure": {"cell": {"a": 5.689, "b": 5.939, "c": 9.909, "beta": 124.52}, "sites": [["Ca", "2a", 0, 0, 0], ["La", "4e", 0.266, 0.0572, 0.7491], ["Pt", "2d", 0.5, 0, 0.5], ["O", "4e", 0.1575, 0.0417, 0.2663], ["O", "4e", 0.2646, 0.6872, 0.0532], ["O", "4e", 0.3801, 0.2154, 0.0605]], "relaxed_in": "r²SCAN", "before_relaxation": {"source": "a calculated one from the Alexandria database", "space_group": "P2_1/c", "cell": {"a": 5.723, "b": 5.999, "c": 9.975, "beta": 124.4}, "sites": [["Ca", "2a", 0, 0, 0], ["La", "4e", 0.2672, 0.0587, 0.7487], ["Pt", "2d", 0.5, 0, 0.5], ["O", "4e", 0.1512, 0.0478, 0.2666], ["O", "4e", 0.2648, 0.6867, 0.0557], ["O", "4e", 0.3852, 0.2142, 0.0644]]}}, "notes_on_the_results": {"notes": ["Through its 6 O, Ca shares faces with 2 La, edges with 4 La, and corners with 2 La and 6 Pt. Through its 8 O, La shares faces with 1 Ca and 1 Pt, edges with 2 Ca, 4 La and 2 Pt, and corners with 1 Ca, 6 La and 1 Pt. Through its 6 O, Pt shares faces with 2 La, edges with 4 La, and corners with 6 Ca and 2 La.", "The relaxed crystal is itself among the listed phases, one from Alexandria.", "No moments survive from a start with parallel spins.", "The band gap is indirect, from the zone-boundary point k = (0.5, 0, 0) to the zone-boundary point k = (0.5, 0.5, −0.5). The least direct gap lies at the zone-boundary point k = (0.5, 0.5, −0.5). Here k is in the reciprocal axes of the conventional cell."]}, "run_times": {"relaxation_and_ground_state": ["The learned potential PET-MAD, first guess at the structure, which DFT may not use (20 atoms): 10 s on 4 vCPUs (Intel Xeon).", "Our DFT code, r²SCAN single point, 2 runs (20 atoms): 17 s (24 k-points) and 33 s (36 k-points, spin-polarised) on 4 vCPUs (AMD EPYC).", "Our DFT code, r²SCAN single point (20 atoms, 150 k-points): 11 s on 16 vCPUs (AMD EPYC).", "Our DFT code, r²SCAN relaxation (20 atoms, 36 k-points, 5 steps): 10 s on 16 vCPUs (AMD EPYC).", "Our DFT code, r²SCAN single point with band energies, 2 runs (20 atoms, 36 k-points): 11 s (bands at 46 k-points) and 12 s (bands at 96 k-points) on 16 vCPUs (AMD EPYC).", "Our DFT code, r²SCAN single point with band energies (20 atoms, 36 k-points, bands at 10 k-points): 14 s on 4 vCPUs (AMD EPYC).", "Our DFT code, r²SCAN+SOC single point with band energies (20 atoms, 24 k-points, bands at 12 k-points): 16 s on 16 vCPUs (AMD EPYC).", "Together these used 21 vCPU-minutes."]}}